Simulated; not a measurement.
{"formula": "BaNiN3", "space_group": "C2/m", "property": "spin–orbit splittings at the band edges", "method": {"name": "r²SCAN with spin–orbit coupling", "program": "dft", "known_error": "In our tests on 11 semiconductors with no atom heavier than tellurium, r²SCAN's split-off energies were typically 5% under the measured ones (in Carrier and Wei, arXiv:cond-mat/0403409), while its gaps are usually too narrow, and its spin splittings have had only one test against measurement (Sakano et al., arXiv:1205.3005)."}, "notes": ["The bands, and so the gap, were made self-consistent with spin–orbit coupling, with no atom moved.", "The crystal has an inversion, which with time reversal keeps every level twofold, so no band's spins are split.", "Coordinates of k are in the reciprocal axes of the conventional cell."], "structure": {"cell": {"a": 11.519, "b": 4.411, "c": 7.71, "beta": 101.69}, "sites": [["Ba", "4i", 0.1726, 0, 0.2976], ["Ni", "4i", 0.4647, 0, 0.3572], ["N", "4i", 0.3549, 0, 0.9935], ["N", "4i", 0.3755, 0, 0.5303], ["N", "4i", 0.4014, 0, 0.1404]], "relaxed_in": "r²SCAN", "starting_structure": "a calculated one from the Alexandria database"}, "values": {"r²SCAN_gap_without_the_coupling_eV": 0.61, "r²SCAN_gap_with_the_coupling_eV": 0.61, "valence_top_at": "near k = (1, 0.22, −0.5)", "conduction_bottom_at": "near k = (1, 0, −0.17)", "valence_spin_splitting_meV": 0, "valence_spin_splitting_coefficient_α_eV_Å": 0, "conduction_spin_splitting_meV": 0, "conduction_spin_splitting_coefficient_α_eV_Å": 0}, "ground_state": {"method": "r²SCAN", "program": "dft", "energy_above_hull_meV_per_atom": 55, "magnetic_order": "none"}, "notes_on_the_results": {"notes": ["Without the coupling, neither edge is a threefold level that lies clear of the other bands, so no split-off energy is given.", "The remaining notes are on the crystal's structure and ground state.", "At its size, the gap in r²SCAN is typically 20 to 40% too narrow, by our tests, and can be under half the real one."]}, "run_times": {"this_property": ["r²SCAN+SOC single point with band energies (10 atoms, 72 k-points, with a search for the band edges over many further k-points): 14 s on 16 vCPUs (AMD EPYC)."]}}